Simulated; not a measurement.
{"formula": "YZr5O12", "space_group": "P1", "property": "refractive index and optical absorption", "method": {"name": "r²SCAN by independent particles, moved to HSE06's gap, without excitons, local fields, phonons or spin–orbit coupling", "program": "dft", "known_error": "We have no test on magnets, and in our tests on 54 other crystals with direct gaps over 1.2 eV, it missed the refractive index measured below the gap by 3% on average."}, "notes": ["The onsets share the error of HSE06's gap. We have no test on such magnets, and in our tests on 44 magnetic insulators of 3d metals HSE06 missed the measured gap by 0.7 eV on average.", "Coordinates of k are in the reciprocal axes of the conventional cell.", "The remaining notes are on the crystal's structure and ground state.", "Where the moments lie on non-metals, the gap in r²SCAN can be far narrower than a hybrid functional's.", "r²SCAN can choose the wrong magnetic order, or give one to a crystal that really has none."], "caution": "Some of these results are doubtful; see the notes after them.", "structure": {"cell": {"a": 5.208, "b": 6.372, "c": 7.371, "alpha": 107.68, "beta": 90.59, "gamma": 113.01}, "sites": [["Y", "1a", 0, 0, 0], ["Zr", "1a", 0.0631, 0.0391, 0.5143], ["Zr", "1a", 0.346, 0.7063, 0.1787], ["Zr", "1a", 0.3553, 0.6761, 0.6393], ["Zr", "1a", 0.6889, 0.318, 0.839], ["Zr", "1a", 0.6961, 0.3375, 0.3588], ["O", "1a", 0.0029, 0.6427, 0.9738], ["O", "1a", 0.0753, 0.6946, 0.4027], ["O", "1a", 0.2668, 0.974, 0.7522], ["O", "1a", 0.2939, 0.0556, 0.2571], ["O", "1a", 0.3798, 0.399, 0.0015], ["O", "1a", 0.453, 0.3384, 0.6125], ["O", "1a", 0.5006, 0.5799, 0.3836], ["O", "1a", 0.532, 0.7352, 0.9198], ["O", "1a", 0.7491, 0.9858, 0.3006], ["O", "1a", 0.7742, 0.0038, 0.7105], ["O", "1a", 0.804, 0.2677, 0.0912], ["O", "1a", 0.9709, 0.3797, 0.5941]], "relaxed_in": "r²SCAN", "starting_structure": "a calculated one from the Alexandria database"}, "values": {"refractive_index_at_long_wavelengths": 2.2, "electronic_permittivity": 4.83, "refractive_index_at_589_nm": 2.4, "refractive_index_at_589_nm_by_polarisation": {"at 13° from a": 2.22, "at 37° from c": 2.28, "at 27° from b": 2.69}, "birefringence_at_long_wavelengths": 0.18, "birefringence_at_589_nm": 0.472, "abbe_number": null, "onset_of_direct_absorption_at_1_per_μm_eV": 2.25, "onset_above_band_gap_eV": 0.05, "onset_of_direct_absorption_at_10_per_μm_eV": 2.33, "direct_absorption_at_589_nm_per_μm": 0, "efficiency_of_an_ideal_solar_cell_0.5_μm_thick_by_direct_absorption_percent": 16.9}, "ground_state": {"method": "r²SCAN", "program": "dft", "energy_above_hull_meV_per_atom": 87, "magnetic_order": "ferromagnetic"}, "notes_on_the_results": {"notes": ["Every transition is moved up by 1.15 eV, which makes the least direct gap 2.25 eV, as in HSE06. The band gap in HSE06 is 2.20 eV, and without phonons nothing is absorbed between the two.", "The transition across r²SCAN's least direct gap, at a point near k = (0.3, 0.22, −0.39), is weak: its Kane energy 2|p|²/m is 0.08 eV, as a mean over polarisations. No transition at that point up to 3.0 eV higher has a mean Kane energy of 1 eV. But absorption is strong just above that gap, so the transition across the least direct gap doesn't describe the edge.", "The polarisations' onsets lie close together: their spread, from where one reaches 1 per μm to where all do, is 0.06 eV.", "Up to 9 eV, the mean ε₂, smoothed, has a peak of 1.8 at 2.6 eV.", "The mean index rises by 0.1303 from 656 to 486 nm, for an Abbe number of 10.8, which doesn't count, since the crystal absorbs at or near those wavelengths.", "Sunlight (AM1.5G) offers 10.7 mA/cm² above the band gap of 2.20 eV, of which a film 500 nm thick on a mirror, with no reflection at its front, absorbs 9.7 by direct transitions. With only the radiative loss of a perfect absorber with that gap, a film's efficiency would be 16.9%. That is as uncertain as the absorption near the edge.", "The shift exceeds the gap that it corrects, so the strength of the absorption near the edge is uncertain. Where that absorption is strong, the index is uncertain too, even at long wavelengths. In a magnet one shift for all transitions is crude, and those within an ion's own shell, which colour many such crystals, are missing.", "The remaining notes are on the crystal's structure and ground state.", "The crystal's relaxation began in space group C2 with 18 atoms in the primitive cell, and didn't keep that symmetry."]}, "run_times": {"this_property": ["HSE06 single point with band energies (18 atoms, 48 k-points, bands at 7 k-points, spin-polarised): 1.9 min on 16 vCPUs (AMD EPYC).", "r²SCAN single point with independent-particle optics, 2 runs (18 atoms, 180 k-points, spin-polarised): 78 s (1 k-point for the optics, 53 empty bands) and 7.9 min (79 empty bands) on 16 vCPUs (AMD EPYC).", "Together these used 3.0 vCPU-hours."]}}